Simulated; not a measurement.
{"formula": "TiTaNbMo", "space_group": "Imm2", "property": "plasma frequency and Fermi velocity", "method": {"name": "r²SCAN", "program": "The DFT code and BoltzTraP2 26.3.1", "known_error": "In our tests on 28 metals, its plasma frequencies missed the measured ones by 13% in the median and were mostly too high, most of all in the magnets Fe and FeSn, at 1.7 and 2.6 times the measured."}, "notes": ["BoltzTraP2 interpolated the bands from 3306 irreducible k-points. The sums over the Fermi surface are at 300 K, without spin–orbit coupling. The plasma frequency is Drude's, unscreened. All electrons are taken to have one mean free path λ, which isn't calculated. Correlations that make electrons heavier are left out."], "structure": {"cell": {"a": 3.217, "b": 4.629, "c": 9.154}, "sites": [["Ti", "2a", 0, 0, 0], ["Ta", "2b", 0, 0.5, 0.2314], ["Nb", "2a", 0, 0, 0.4704], ["Mo", "2b", 0, 0.5, 0.7381]], "relaxed_in": "r²SCAN", "starting_structure": "a calculated one from the Alexandria database"}, "values": {"plasma_frequency_eV": 5.33, "rms_fermi_velocity_1e5_m_per_s": 4.25, "resistivity_times_mean_free_path_1e-16_ohm_m2": 7.8, "lowest_plasma_frequency_eV": 4.15, "highest_plasma_frequency_eV": 6.57, "resistivity_times_mean_free_path_along_best_axis_1e-16_ohm_m2": 5.0, "resistivity_times_mean_free_path_along_worst_axis_1e-16_ohm_m2": 12.8}, "ground_state": {"method": "r²SCAN", "program": "dft", "energy_above_hull_meV_per_atom": 21, "magnetic_order": "none"}, "notes_on_the_results": {"notes": ["The plasma frequency is 6.57 eV along a, 4.98 along b and 4.15 along c, with a root mean square of 5.33. On their own k-mesh, these sums have 1.03 states per eV and atom at the Fermi level.", "The resistivity times λ is 5.00 × 10⁻¹⁶ Ω m² along a, 9.40 along b and 12.8 along c, with a harmonic mean of 7.80."]}, "run_times": {"this_property": ["r²SCAN single point with band energies, 5 runs (4 atoms, 648 k-points): from 14 s (bands at 188 k-points) to 25 s (bands at 454 k-points) on 4 vCPUs (AMD EPYC), summing to 1.7 min.", "r²SCAN single point with band energies, 3 runs (4 atoms, 648 k-points): from 13 s (bands at 1,178 k-points) to 16 s (bands at 1,653 k-points) on 16 vCPUs (AMD EPYC), summing to 44 s.", "BoltzTraP2, band interpolation and Boltzmann transport, 3 runs (4 atoms, 5 bands): from 6 s (188 irreducible k-points) to 10 s (1,178 irreducible k-points) on 4 vCPUs (AMD EPYC), summing to 22 s.", "BoltzTraP2, band interpolation and Boltzmann transport (4 atoms, 5 bands, 3,306 irreducible k-points): 39 s on 32 vCPUs (Intel Xeon).", "Together these used 41 vCPU-minutes."]}}